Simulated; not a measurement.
{"material": "amorphous SiO₂/largely crystalline HfO₂ with an oxide layer of 75% La and 25% P", "family": "dipole layers between amorphous silica and largely crystalline hafnia", "design": {"dopant": "La", "codopant": "P", "share": 25}, "added_cations_1e14_per_cm2": {"La": 5.44, "P": 1.81}, "method": "Learned potentials made this structure. NEP89 quenched the two films, and PET-MAD relaxed them, and then, with every mass set to 25 u, melted the middle of the stack at 5000 K, held it at 3200 K for 4.5 ps, cooled it to 1400 K in 9 ps and then to 100 K, and relaxed it. r²SCAN at 500 eV (PAW, Γ point, dipole correction) then relaxed it for up to 12 steps, towards 0.12 eV/Å. Atoms tagged 0 stayed where the potentials put them, and those tagged 2 moved as one body. The undoped stacks' and crystalline oxides' values were calculated beforehand in the DFT code, with the same PAW files. A threshold shift is the vacuum step of a blank, which is the same stack with a layer of HfO₂, less this stack's. In trials with P alone, no chain of bonds joined the silica to the hafnia in 3 of 16 cells. The shift of such a cell is that of two separate faces with the oxide between them, and not of a bonded gate stack.", "check_against_measurements": "This method missed its check: for six elements, differences between mean shifts were 0.32 V off, where 0.25 was allowed and predicting no change gives 0.44. That supports a large change's direction, and not its size. The other quantities are unchecked. No measured shift was compared for P.", "limits": "There is no silicon channel, gate metal or fixed charge, and the layer was put at the interface by hand. The potentials have no explicit long-range electrostatics. PET-MAD's energies favour large dipoles more than r²SCAN's do, so it probably exaggerates differences between layers. The slab's free faces can set its gap. The melt's height is fixed by an assumed volume for each oxide, which the added thickness mostly repeats.", "note": "This is one small glass. Its step scatters from glass to glass by 0.6 to 1.2 V, depending on the layer, so only the mean of many is a prediction. A state's shares are as the DFT code divides it among the atoms, and another division would give other shares.", "zero_of_the_shifts": "The blank only adds HfO₂ to HfO₂, which should shift nothing, yet its vacuum step lies 0.26 ± 0.05 V from that of the stack with no layer, for an unknown cause. So the zero of these shifts is unsure by about that much, and those from the blank were mostly more negative than the measured ones.", "threshold_shift_of_all_cells_V": {"mean": -0.515, "standard_error": 0.074, "cells": 128, "mean_from_the_stack_with_no_layer": -0.25}, "r2SCAN": {"vacuum_step_hafnia_less_silica_eV": -1.599, "slab_gap_eV": 3.568, "highest_filled_state_shares": {"Si": 0.02, "O": 0.94, "Hf": 0.01, "La": 0.03, "P": 0.0}, "lowest_empty_state_shares": {"Si": 0.0, "O": 0.4, "Hf": 0.59, "La": 0.01, "P": 0.0}, "threshold_shift_V": -0.318, "largest_force_left_eV_per_angstrom": 0.112, "dopants": {"La": {"effective_coordination_number": 5.64, "oxygen_bond_angstrom": 2.478, "share_of_its_oxygens_on_Si": 0.24, "share_of_its_oxygens_on_Hf": 0.72}, "P": {"effective_coordination_number": 3.97, "oxygen_bond_angstrom": 1.532, "share_of_its_oxygens_on_Si": 0.12, "share_of_its_oxygens_on_Hf": 0.5}}, "Si_O_Si_bridges": 43, "oxygens_on_one_Si": 10, "O_O_bonds": 0}, "structure_from_the_learned_potentials": {"cell_angstrom": [10.5, 10.5, 30.0], "elements": "Si Si O O Si O Si O O O O O Si O O O Si O O O O Si O O Si O O O O O Si O O O O O O Si O O Si O O O Si O O O O O O Si O Si O O O Si O Si Si O Si Si Si Si Si O Si O Si O O O O Hf O Hf O O Hf O O Hf Hf Hf O Hf Hf O Hf O O O O O O O O Hf Hf O O O Hf Hf O Hf O O O O O Hf O O Hf Hf O O O Hf O O O O O Hf O O O Hf Hf O O O O Hf Hf Hf O O O O O La La La O O O O La La O P O P O O O La O O O O", "tags": "1110110010101001010011110011100110001110111001110010000001111010000001102221222211111211211112222121222122122211211222111121112111222122112121211111111111111111111111", "positions_angstrom": [[8.578, 7.962, 11.364], [0.531, 2.553, 14.424], [9.252, 1.644, 11.79], [8.092, 8.083, 7.895], [1.029, 1.278, 9.643], [9.558, 2.954, 15.092], [3.524, 4.917, 7.92], [3.116, 3.634, 6.976], [1.711, 8.049, 12.778], [4.098, 6.416, 5.429], [1.177, 2.151, 10.994], [0.769, 2.7, 6.0], [8.825, 0.602, 10.571], [2.774, 8.664, 6.399], [2.64, 6.227, 7.562], [5.323, 2.106, 9.636], [5.498, 5.743, 6.061], [9.939, 3.961, 10.421], [1.29, 6.825, 5.473], [4.812, 10.078, 5.993], [3.101, 5.91, 11.761], [3.973, 4.741, 10.985], [0.633, 0.937, 14.462], [10.013, 0.724, 9.468], [6.309, 0.128, 6.187], [5.06, 5.32, 7.567], [3.303, 8.382, 10.58], [0.327, 3.406, 13.025], [3.396, 4.618, 9.485], [6.863, 2.955, 7.63], [2.055, 2.389, 6.956], [4.005, 0.434, 10.997], [5.487, 5.242, 11.088], [10.346, 6.828, 7.814], [1.585, 2.335, 8.514], [8.13, 5.674, 8.908], [8.455, 9.641, 11.196], [4.826, 1.838, 11.195], [7.593, 1.898, 16.611], [6.619, 6.899, 6.005], [7.096, 5.279, 11.091], [1.702, 10.356, 9.965], [9.599, 7.613, 10.126], [3.594, 10.123, 8.428], [2.75, 7.057, 6.168], [7.637, 1.294, 9.781], [7.436, 3.887, 10.126], [5.788, 1.57, 12.491], [6.418, 1.572, 5.428], [9.166, 7.465, 5.573], [10.253, 2.264, 17.47], [3.431, 10.082, 6.822], [10.021, 4.987, 6.062], [7.791, 7.989, 6.288], [2.642, 0.963, 6.458], [6.151, 4.342, 5.454], [6.517, 0.387, 7.772], [3.004, 7.559, 11.982], [9.115, 7.709, 12.852], [3.237, 9.903, 10.004], [10.355, 2.867, 11.573], [9.66, 3.036, 7.983], [8.8, 4.068, 9.234], [9.029, 7.041, 8.734], [10.364, 6.546, 6.203], [6.956, 3.012, 5.997], [6.589, 1.735, 8.658], [8.534, 3.008, 5.601], [9.867, 3.431, 6.408], [1.858, 3.005, 15.276], [8.937, 2.83, 16.613], [7.341, 9.453, 5.734], [5.981, 7.462, 24.566], [8.373, 9.211, 22.559], [3.173, 0.461, 24.514], [10.35, 8.295, 17.469], [5.652, 2.212, 22.755], [9.79, 0.458, 23.044], [5.98, 0.462, 24.566], [3.123, 9.213, 22.557], [5.523, 9.072, 19.81], [7.226, 7.843, 20.245], [0.284, 9.198, 19.259], [10.492, 2.902, 19.486], [6.488, 1.631, 14.382], [7.124, 9.211, 24.144], [4.546, 7.525, 20.952], [7.558, 1.733, 20.649], [4.539, 7.462, 23.04], [5.864, 9.308, 17.788], [8.821, 9.238, 20.141], [5.651, 4.033, 17.276], [3.519, 8.945, 19.003], [5.652, 5.711, 22.754], [3.123, 2.213, 22.557], [0.731, 0.458, 24.57], [3.123, 5.715, 22.557], [4.432, 0.29, 20.876], [8.421, 3.963, 24.518], [8.558, 5.974, 20.429], [1.876, 5.709, 24.144], [5.98, 3.963, 24.568], [0.401, 9.21, 22.756], [1.681, 1.89, 19.735], [7.126, 5.711, 24.145], [1.876, 2.209, 24.144], [2.933, 5.222, 17.145], [7.125, 2.211, 24.145], [0.731, 3.96, 24.572], [3.171, 3.962, 24.513], [0.973, 4.447, 18.588], [9.725, 4.227, 20.852], [8.372, 2.213, 22.56], [3.712, 2.011, 20.178], [9.302, 8.169, 15.727], [3.172, 7.462, 24.516], [9.788, 7.459, 23.045], [4.54, 3.963, 23.04], [1.248, 9.346, 16.482], [4.299, 3.866, 20.878], [3.779, 1.797, 18.117], [4.864, 5.697, 20.204], [0.4, 5.71, 22.758], [4.959, 1.659, 15.661], [6.42, 3.628, 14.528], [8.865, 6.366, 18.524], [0.4, 2.21, 22.759], [5.771, 2.134, 17.589], [8.502, 2.539, 19.225], [5.244, 6.531, 18.436], [0.732, 7.459, 24.569], [1.877, 9.208, 24.143], [9.788, 3.959, 23.045], [7.01, 6.892, 16.347], [8.422, 7.462, 24.519], [8.422, 0.46, 24.517], [9.411, 0.589, 20.904], [7.335, 8.948, 16.322], [4.54, 0.463, 23.041], [7.068, 5.566, 17.781], [5.651, 9.212, 22.754], [7.052, 10.387, 20.18], [8.372, 5.714, 22.56], [5.842, 2.172, 19.6], [3.951, 3.209, 11.609], [4.18, 4.07, 15.248], [8.164, 5.543, 14.389], [1.816, 1.116, 16.925], [9.812, 7.513, 20.955], [8.435, 4.358, 16.836], [4.322, 8.003, 12.908], [8.584, 9.237, 18.008], [0.081, 9.173, 13.945], [3.905, 7.872, 17.029], [7.434, 10.376, 14.926], [2.004, 5.523, 18.3], [5.293, 8.609, 15.152], [5.075, 7.451, 14.141], [1.306, 6.882, 17.986], [2.806, 5.862, 19.584], [6.342, 6.794, 13.699], [1.99, 8.245, 20.498], [4.138, 6.452, 14.891], [6.811, 5.073, 19.898], [7.333, 6.956, 10.992], [7.939, 4.847, 12.38]]}, "structure_after_r2SCAN": {"cell_angstrom": [10.5, 10.5, 30.0], "elements": "Si Si O O Si O Si O O O O O Si O O O Si O O O O Si O O Si O O O O O Si O O O O O O Si O O Si O O O Si O O O O O O Si O Si O O O Si O Si Si O Si Si Si Si Si O Si O Si O O O O Hf O Hf O O Hf O O Hf Hf Hf O Hf Hf O Hf O O O O O O O O Hf Hf O O O Hf Hf O Hf O O O O O Hf O O Hf Hf O O O Hf O O O O O Hf O O O Hf Hf O O O O Hf Hf Hf O O O O O La La La O O O O La La O P O P O O O La O O O O", "tags": "1110110010101001010011110011100110001110111001110010000001111010000001102221222211111211211112222121222122122211211222111121112111222122112121211111111111111111111111", "positions_angstrom": [[8.587, 8.002, 11.293], [0.418, 2.75, 14.408], [9.209, 1.754, 11.781], [8.092, 8.083, 7.895], [0.989, 1.306, 9.632], [9.423, 3.224, 14.967], [3.524, 4.917, 7.92], [3.116, 3.634, 6.976], [1.688, 8.073, 12.712], [4.098, 6.416, 5.429], [1.162, 2.124, 11.016], [0.769, 2.7, 6.0], [8.796, 0.669, 10.599], [2.774, 8.664, 6.399], [2.64, 6.227, 7.562], [5.247, 2.136, 9.522], [5.498, 5.743, 6.061], [10.008, 3.994, 10.352], [1.29, 6.825, 5.473], [4.812, 10.078, 5.993], [3.206, 5.981, 11.749], [4.019, 4.823, 10.899], [0.47, 1.135, 14.496], [9.942, 0.85, 9.464], [6.309, 0.128, 6.187], [5.06, 5.32, 7.567], [3.199, 8.402, 10.458], [0.321, 3.532, 12.959], [3.309, 4.637, 9.469], [6.863, 2.955, 7.63], [2.055, 2.389, 6.956], [3.86, 0.534, 10.95], [5.533, 5.315, 10.756], [10.346, 6.828, 7.814], [1.585, 2.335, 8.514], [8.13, 5.674, 8.908], [8.582, 9.692, 11.246], [4.754, 1.908, 11.073], [7.409, 2.248, 16.399], [6.619, 6.899, 6.005], [7.15, 5.394, 10.76], [1.608, 10.352, 9.878], [9.645, 7.629, 10.095], [3.594, 10.123, 8.428], [2.75, 7.057, 6.168], [7.518, 1.2, 9.845], [7.467, 3.801, 9.994], [5.797, 1.655, 12.28], [6.418, 1.572, 5.428], [9.166, 7.465, 5.573], [10.029, 2.573, 17.366], [3.431, 10.082, 6.822], [10.021, 4.987, 6.062], [7.791, 7.989, 6.288], [2.642, 0.963, 6.458], [6.151, 4.342, 5.454], [6.517, 0.387, 7.772], [2.974, 7.63, 11.886], [9.128, 7.683, 12.763], [3.157, 9.942, 9.966], [10.361, 2.929, 11.543], [9.66, 3.036, 7.983], [8.854, 4.011, 9.195], [9.029, 7.041, 8.734], [10.364, 6.546, 6.203], [6.956, 3.012, 5.997], [6.589, 1.735, 8.658], [8.534, 3.008, 5.601], [9.867, 3.431, 6.408], [1.723, 3.229, 15.244], [8.751, 3.176, 16.476], [7.341, 9.453, 5.734], [5.773, 8.147, 24.132], [8.166, 9.896, 22.124], [2.966, 1.146, 24.079], [10.057, 8.559, 17.185], [5.444, 2.897, 22.32], [9.583, 1.143, 22.61], [5.773, 1.147, 24.132], [2.916, 9.898, 22.122], [5.334, 9.728, 19.368], [7.032, 8.512, 19.807], [0.128, 9.861, 18.732], [10.253, 3.206, 19.339], [6.447, 1.998, 14.118], [6.917, 9.896, 23.709], [4.348, 8.2, 20.511], [7.244, 2.425, 20.252], [4.331, 8.147, 22.605], [5.668, 9.926, 17.398], [8.618, 9.902, 19.683], [5.437, 4.411, 16.876], [3.256, 9.575, 18.521], [5.444, 6.396, 22.32], [2.915, 2.898, 22.122], [0.524, 1.143, 24.135], [2.915, 6.4, 22.123], [4.248, 0.932, 20.466], [8.214, 4.648, 24.084], [8.43, 6.565, 19.984], [1.669, 6.394, 23.71], [5.773, 4.648, 24.133], [0.194, 9.895, 22.322], [1.498, 2.188, 19.446], [6.918, 6.396, 23.71], [1.669, 2.894, 23.71], [2.601, 5.786, 16.793], [6.918, 2.896, 23.71], [0.523, 4.645, 24.138], [2.964, 4.646, 24.078], [0.976, 4.712, 18.461], [9.548, 4.823, 20.474], [8.165, 2.898, 22.125], [3.484, 2.63, 19.784], [9.116, 8.554, 15.44], [2.965, 8.147, 24.081], [9.581, 8.144, 22.61], [4.332, 4.648, 22.606], [1.186, 9.34, 16.136], [4.126, 4.508, 20.482], [3.541, 2.234, 17.762], [4.708, 6.337, 19.83], [0.193, 6.394, 22.323], [4.842, 2.034, 15.304], [6.3, 3.985, 14.174], [8.71, 6.926, 18.086], [0.193, 2.895, 22.325], [5.529, 2.491, 17.212], [8.22, 3.259, 18.884], [5.034, 6.992, 18.006], [0.525, 8.144, 24.135], [1.67, 9.893, 23.709], [9.581, 4.644, 22.611], [6.9, 7.242, 16.009], [8.214, 8.147, 24.084], [8.215, 1.145, 24.082], [9.28, 1.362, 20.412], [7.134, 9.332, 15.979], [4.333, 1.148, 22.607], [6.831, 5.937, 17.401], [5.444, 9.897, 22.319], [6.88, 11.058, 19.724], [8.165, 6.398, 22.125], [5.578, 2.801, 19.212], [3.973, 3.316, 11.566], [3.927, 4.338, 14.93], [8.099, 5.758, 14.106], [1.542, 1.19, 16.974], [9.61, 8.186, 20.509], [8.273, 4.724, 16.585], [4.287, 8.247, 12.682], [8.37, 9.701, 17.65], [0.041, 9.367, 13.745], [3.555, 8.254, 16.606], [7.344, 10.737, 14.641], [1.784, 5.929, 18.067], [5.183, 8.928, 14.888], [5.075, 7.732, 13.9], [0.912, 7.205, 17.927], [2.688, 6.414, 19.237], [6.371, 7.183, 13.428], [1.799, 8.848, 20.053], [4.171, 6.707, 14.644], [6.666, 5.688, 19.546], [7.297, 7.128, 10.78], [8.013, 5.044, 12.061]]}, "run_times": ["melt and quench of 2 cells with the learned potential PET-MAD, 64 runs (166 atoms): 2,518 to 6,995 s each on 4 vCPUs (AMD EPYC, Intel Xeon).", "r²SCAN relaxation, 128 runs (166 atoms): 120 to 967 s each on 16 vCPUs (AMD EPYC, Intel Xeon).", "HSE06 single point, 4 runs (166 atoms): 465 to 1,938 s each on 16 vCPUs (AMD EPYC, Intel Xeon)."]}